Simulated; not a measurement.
{"formula": "YAcO2S", "space_group": "P4mm", "property": "spin–orbit splittings at the band edges", "method": {"name": "r²SCAN with spin–orbit coupling", "program": "dft", "known_error": "In our tests on 11 semiconductors with no atom heavier than tellurium, r²SCAN's split-off energies were typically 5% under the measured ones (in Carrier and Wei, arXiv:cond-mat/0403409), while its gaps are usually too narrow, and its spin splittings have had only one test against measurement (Sakano et al., arXiv:1205.3005)."}, "notes": ["The bands, and so the gap, were made self-consistent with spin–orbit coupling, with no atom moved.", "Coordinates of k are in the reciprocal axes of the conventional cell.", "The remaining notes are on the crystal's structure and ground state.", "The gap in r²SCAN is typically 20 to 30% too narrow, by our tests.", "With spin–orbit coupling a gap in r²SCAN is usually too narrow, so it needn't be nearer the real one than the gap without."], "structure": {"cell": {"a": 4.155, "c": 6.226}, "sites": [["Y", "1a", 0, 0, 0], ["Ac", "1b", 0.5, 0.5, 0.3578], ["O", "2c", 0.5, 0, 0.1261], ["S", "1a", 0, 0, 0.5695]], "relaxed_in": "r²SCAN", "starting_structure": "a calculated one from the Alexandria database"}, "values": {"r²SCAN_gap_without_the_coupling_eV": 3.76, "r²SCAN_gap_with_the_coupling_eV": 3.64, "valence_top_at": "Z", "conduction_bottom_at": "near k = (0.5, 0.01, 0.5)", "valence_spin_splitting_meV": 0, "valence_spin_splitting_coefficient_α_eV_Å": "under 0.05", "conduction_spin_splitting_meV": 3, "conduction_spin_splitting_coefficient_α_eV_Å": 0.11}, "ground_state": {"method": "r²SCAN", "program": "dft", "energy_above_hull_meV_per_atom": 42, "magnetic_order": "none"}, "notes_on_the_results": {"notes": ["Without the coupling, neither edge is a threefold level that lies clear of the other bands, so no split-off energy is given.", "Spins at the valence edge: the band's two branches lie within 1 meV of each other. Near Z they have no splitting that is linear in k, or one with a coefficient under 0.05 eV Å. The fit gives about 0.007, which is too small to be resolved here.", "Spins at the conduction edge: the band's two branches lie 3.5 meV apart. The edge lies 0.016 Å⁻¹ from R, where time reversal makes them meet, and under 1 meV lower than the band there. Near R they part by 2αk, with a linear coefficient α of 0.11 eV Å across [0 0 1] and next to nothing along it. The spins circle round the point at right angles to k, in Rashba's pattern. Their component along any one axis makes up at most 56% of their squared length, with each direction of k weighted by its splitting squared. The points that are equivalent to it, or nearly, have other axes, and over them all the share is 50%. Rashba's pattern makes up 100% of the spins' squared length, with the same weights."]}, "run_times": {"this_property": ["r²SCAN+SOC single point with band energies (5 atoms, 96 k-points, with a search for the band edges over many further k-points): 33 s on 16 vCPUs (Intel Xeon)."]}}